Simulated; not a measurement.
{"formula": "Y4MgRh3O12", "space_group": "P-1", "property": "electric field gradients and quadrupole couplings", "method": {"name": "r²SCAN", "program": "dft", "known_error": "In our tests on 74 crystals, none a known magnet or with a U, 83 quadrupole couplings lay typically 10% from the measured ones, but small ones can be far off, and in four salts with nearly degenerate d orbitals Fe's Mössbauer splittings were mostly 1.6 to 3 times too large."}, "notes": ["The gradients are for atoms at rest. Vzz is the tensor's principal value of largest size. A coupling is the size of eQVzz/h, for the isotope's tabulated quadrupole moment Q (Stone, IAEA, INDC(NDS)-0833, 2021). A site's number counts its element's sites in the structure's order.", "The gradients are those of the magnetic state, whose order, uneven filling of the orbitals or slight distortion can give a site a gradient or an asymmetry that the structure's symmetry forbids. Where it makes a site's atoms differ, the largest is given. An NQR line leaves out the hyperfine field of that order, which would split it.", "The remaining notes are on the crystal's structure and ground state.", "Without a U, r²SCAN can turn an insulating oxide or halide with moments into a metal.", "r²SCAN can give a metal moments that are too large, or that the real one lacks, and can choose the wrong order."], "caution": "Some of these results are doubtful; see the notes after them.", "values": {"sites": {"Y1": {"Vzz_1e21_V_per_m2": -9.76, "asymmetry": 0.27}, "Y2": {"Vzz_1e21_V_per_m2": -6.56, "asymmetry": 0.75}, "Mg": {"Vzz_1e21_V_per_m2": 0.58, "asymmetry": 0.25, "Vzz_axis": "at 73° to its shortest bond (to O)", "isotope": "25Mg", "quadrupole_coupling_size_MHz": 2.81, "highest_NQR_line_MHz": 0.832}, "Rh1": {"Vzz_1e21_V_per_m2": -7.46, "asymmetry": 0.62}, "Rh2": {"Vzz_1e21_V_per_m2": 5.8, "asymmetry": 0.54}, "Rh3": {"Vzz_1e21_V_per_m2": -3.15, "asymmetry": 0.86}, "O1": {"Vzz_1e21_V_per_m2": 8.03, "asymmetry": 0.23, "isotope": "17O", "quadrupole_coupling_size_MHz": 4.97, "highest_NQR_line_MHz": 1.47}, "O2": {"Vzz_1e21_V_per_m2": 7.98, "asymmetry": 0.42, "isotope": "17O", "quadrupole_coupling_size_MHz": 4.94, "highest_NQR_line_MHz": 1.43}, "O3": {"Vzz_1e21_V_per_m2": 11.2, "asymmetry": 0.3, "isotope": "17O", "quadrupole_coupling_size_MHz": 6.93, "highest_NQR_line_MHz": 2.05}, "O4": {"Vzz_1e21_V_per_m2": 10.1, "asymmetry": 0.08, "isotope": "17O", "quadrupole_coupling_size_MHz": 6.27, "highest_NQR_line_MHz": 1.88}, "O5": {"Vzz_1e21_V_per_m2": 7.98, "asymmetry": 0.48, "isotope": "17O", "quadrupole_coupling_size_MHz": 4.94, "highest_NQR_line_MHz": 1.42}, "O6": {"Vzz_1e21_V_per_m2": 9.99, "asymmetry": 0.41, "isotope": "17O", "quadrupole_coupling_size_MHz": 6.18, "highest_NQR_line_MHz": 1.8}}}, "structure": {"cell": {"a": 5.251, "b": 5.691, "c": 7.605, "alpha": 89.88, "beta": 90.47, "gamma": 90.66}, "sites": [["Y", "2i", 0.0276, 0.4202, 0.7599], ["Y", "2i", 0.4787, 0.9255, 0.7589], ["Mg", "1a", 0, 0, 0], ["Rh", "1b", 0, 0, 0.5], ["Rh", "1e", 0.5, 0.5, 0], ["Rh", "1h", 0.5, 0.5, 0.5], ["O", "2i", 0.1202, 0.9537, 0.2523], ["O", "2i", 0.1854, 0.6914, 0.9473], ["O", "2i", 0.1871, 0.6953, 0.5679], ["O", "2i", 0.3156, 0.1942, 0.5639], ["O", "2i", 0.3182, 0.1922, 0.9441], ["O", "2i", 0.3741, 0.4518, 0.2494]], "relaxed_in": "r²SCAN", "starting_structure": "a guess, made by putting other elements into another crystal's structure, and relaxing or resizing it with learned potentials"}, "ground_state": {"method": "r²SCAN", "program": "dft", "energy_above_hull_meV_per_atom": 10, "magnetic_order": "ferromagnetic", "kind_of_order_is_decided_in_this_method": false}, "notes_on_the_results": {"notes": ["At Y1, Y2, Rh1, Rh2, Rh3, O1, O2, O3, O4, O5 and O6, a coarser mesh of k-points may change the gradient by up to a quarter, or by 0.04 × 10²¹ V/m² where it is small.", "Where the asymmetry is near 1, Vzz's sign and axis say little.", "The remaining notes are on the crystal's structure and ground state.", "The magnetic order is undecided, since the lowest states are too close to rank with confidence.", "The ground state's Fermi level lies about 0.2 eV below a gap of about 0.9 eV, with 1 hole between them for every 20 atoms."]}, "run_times": {"this_property": ["r²SCAN single point with electric field gradients, 2 runs (20 atoms, spin-polarised): 92 s (400 k-points) and 2.8 min (792 k-points) on 16 vCPUs (AMD EPYC)."]}}